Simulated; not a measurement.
{"fragment": "Rh(cod)", "formula": "RhC8H12", "abbreviations": {"cod": "1,5-cyclooctadiene, C8H12"}, "face": "Rh(100)", "about": "Part of a network of reactions for the thermal atomic layer deposition of Rh on itself. The slab was cut from the crystal at rev-vdW-DF2's lattice (a = 3.811 Å), and is 7.6 Å thick, with its lowest 60% of atoms held. In rev-vdW-DF2 its surface energy is 14% above that of the lowest face that was tried, (111). In rev-vdW-DF2's tests of this slab with Cl, CO and an adatom, a finer k-mesh than the energies' moved an energy of adsorption by up to 0.01 eV (0.6%), a wider cell (where the site was the same) by 0.007 eV (0.4%), and more held layers by 0.02 eV (1.1%), where the percentages are of those energies' mean size.", "method": "Plane-wave PAW DFT. rev-vdW-DF2 made the structures and vibrations, from starts that learned potentials proposed, and r²SCAN+rVV10, optB88-vdW and RPBE are single points on those structures. optB88-vdW is close kin to rev-vdW-DF2, so their agreement shows little, and RPBE has no dispersion, so it binds large fragments too weakly. A star marks what is adsorbed. Each fragment is alone in its cell on a clean face, where a film that grows is crowded and rough. Energies are electronic, with no zero-point energy unless they say so. The slab is Rh80, with its lowest 48 atoms held, in a cell of 1.16 nm² by 27.5 Å, with a dipole correction. Its k-mesh is 2×2 shifted for structures and 3×3 for energies, which are extrapolated from a Gaussian smearing of 0.2 eV. Each energy had a search for lower electronic states. rev-vdW-DF2's also tested for a magnet, and the other methods have spin only where it found one. Free molecules and solids were relaxed in rev-vdW-DF2 too, in cells and meshes of their own, and each method has one cutoff for them and the slab. Atoms count as bonded within 1.22 times the sum of their covalent radii plus 0.1 Å, and hollows of different stacking aren't told apart. Wavenumbers are with the slab held still, so by the reduced mass the stretch of a bond to one of its atoms is too low, by up to about half where that atom is much the lighter.", "search": "The learned potential PET-MAD relaxed 112 starts, which were made by docking it at random sites. It then tried 96 changes to the lowest. Another learned potential relaxed 144 more starts. DFT relaxed 5 of the proposed structures.", "known_errors": ["Against 9 binding energies of H, O and small molecules on Ru, Rh and Ir, derived from measurements, the mean absolute error was 0.33 eV (29% of the mean size) in rev-vdW-DF2, 0.49 (43%) in r²SCAN+rVV10, 0.33 (29%) in optB88-vdW and 0.29 (25%) in RPBE. In rev-vdW-DF2, all of them were too strong. RPBE's error is mostly that of NH₃ and two alkanes, which it binds too weakly or not at all. In rev-vdW-DF2, 7 differences between them of over 0.2 eV (0.61 on average) were 25% off, and 100% had the right sign. So rev-vdW-DF2 missed our pass mark (0.2 eV and 25%, with differences under 50% off and 85% right in sign). Trends between faces are barely tested. No measured case had a halogen, a precursor or a large ligand, or was on Mo or a compound.", "In all 26 whole reactions that were checked against tabulated enthalpies (of metal halides, carbonyls and RuO₄), all four methods put the way from the gaseous precursor to the film too far uphill, by a mean 1.6 to 1.9 eV a molecule (47% to 57% of the mean size). Their spread doesn't show this error, and how it's shared among the steps is unknown.", "A random 75 early fragments were searched again, about three times as hard and from another seed. In rev-vdW-DF2 that found a state over 0.1 eV lower (3% of a mean formation energy) in 6 of them, by at most 0.8 eV. The larger ones among them had had about 50 to 65 starts on PET-MAD, where later ones have 112."], "first_starts_that_became_something_else_on_PET-MAD": {"Rh(cyclo[CCH2CH2CHCHCH2CH2CH])* + H*": 6, "RhH(cyclo[CCH2CH2CHCHCH2CH2CH])*": 3, "Rh([CH]1[CH2][CH2][CH]2[CH][CH2][CH2][CH]12)*": 3, "RhH(cyclo[CCCH2CH2CHCHCH2CH2])* + H*": 2, "others": 5}, "formation_energy_eV": {"reaction": "Rh(solid) + 8 CH4(g) → Rh(cod)* + 10 H2(g)", "rev-vdW-DF2": 6.27, "r²SCAN+rVV10": 6.97, "optB88-vdW": 6.17, "RPBE": 8.6, "range": "2.43 eV, 35% of their mean size (0.80 eV without RPBE)", "signs": "agree"}, "in_rev-vdW-DF2": {"bonded": "Rh to 4 Rh", "bonds_to_the_slab_Å": {"Rh1–Rh(s)": [2.61, 2.61, 2.63, 2.63]}, "own_bonds_Å": {"Rh1–C2": 2.2, "Rh1–C4": 2.19, "C2–C4": 1.41, "C4–C6": 1.51, "C6–C9": 1.54, "Rh1–C12": 2.2, "C9–C12": 1.52, "Rh1–C14": 2.19, "C12–C14": 1.41, "C14–C16": 1.51, "C2–C19": 1.52, "C16–C19": 1.54}, "bader_charge_e": 0.23, "bader_charges_e": {"Rh1": 0.21, "C2": -0.09, "C4": -0.08, "C6": 0.05, "C9": 0.05, "C12": -0.09, "C14": -0.08, "C16": 0.05, "C19": 0.05}, "work_function_eV": {"clean": 5.37, "with_it": 4.37}, "d_band_centre_of_the_bonded_atoms_when_clean_eV": -1.7, "largest_move_of_a_slab_atom_Å": 0.05, "wavenumbers_cm-1": "28 46 54 78 107 112 166 176 223 250 304 315 336 386 438 475 514 658 662 743 746 799 809 823 849 867 916 940 963 970 989 1053 1070 1140 1156 1167 1204 1211 1222 1282 1288 1320 1323 1356 1359 1410 1415 1435 1463 1466 1474 2889 2891 2944 2950 2954 2957 2972 2982 2987 2992 3009 3016", "poses_and_their_eV_above_it_on_the_structures_mesh": [["Rh to 4 Rh", 0.0], ["Rh to 4 Rh; H to 1 Rh (×2); C to 1 Rh", 0.26]], "structure_Å": "Rh1 0.00 0.00 1.81; C2 -1.38 -0.58 3.43; H3 -2.35 -0.67 2.94; C4 -0.46 -1.63 3.20; H5 -0.82 -2.47 2.59; C6 0.79 -1.90 3.99; H7 1.44 -2.54 3.36; H8 0.54 -2.50 4.89; C9 1.57 -0.63 4.39; H10 2.62 -0.91 4.57; H11 1.20 -0.24 5.35; C12 1.53 0.45 3.33; H13 2.46 0.60 2.77; C14 0.59 1.50 3.29; H15 0.89 2.40 2.72; C16 -0.57 1.70 4.22; H17 -0.24 2.22 5.14; H18 -1.28 2.38 3.72; C19 -1.31 0.39 4.59; H20 -0.84 -0.09 5.45; H21 -2.34 0.64 4.90; Rh(s) -1.36 -1.34 0.03; Rh(s) -1.37 1.37 0.03; Rh(s) 1.37 -1.37 0.03; Rh(s) 1.34 1.35 0.03"}, "run_times": ["a search for a fragment's poses with the learned potential PET-MAD (101 atoms): 1,356 s on 16 vCPUs (Intel Xeon).", "relaxations with a learned potential, and not DFT (101 atoms): 35 s on one shared H100.", "rev-vdW-DF2 relaxation of a slab, 6 runs (80 to 101 atoms): 67 to 2,580 s each on 16 vCPUs (AMD EPYC, Intel Xeon).", "rev-vdW-DF2 single point on a slab, with a search for lower electronic states, 3 runs (80 to 101 atoms): 27 to 740 s each on 16 vCPUs (AMD EPYC).", "r²SCAN+rVV10 single point on a slab, with a search for lower electronic states, 2 runs (80 to 101 atoms): 194 to 317 s each on 16 vCPUs (AMD EPYC).", "optB88-vdW single point on a slab, with a search for lower electronic states, 2 runs (80 to 101 atoms): 53 to 152 s each on 16 vCPUs (AMD EPYC, Intel Xeon).", "RPBE single point on a slab, with a search for lower electronic states, 2 runs (80 to 101 atoms): 59 s each on 16 vCPUs (AMD EPYC).", "rev-vdW-DF2 force constants of an adsorbate by finite differences in the DFT code, 4 runs (101 atoms): 825 to 2,176 s each on 16 vCPUs (AMD EPYC, Intel Xeon)."]}